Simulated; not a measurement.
{"film": "amorphous In₂O₃", "defect": "an oxygen vacancy", "method": "Plane-wave PAW DFT in VASP 6.6.1, with the potentials In_d, Ga_d_GW, Zn, O and H, at 450 eV, in a periodic amorphous cell of about 72 metal atoms, made self-consistent at the one k-point (¼, ¼, ¼). Each run begins with a rough one in PBEsol, which in a charged cell gives a BRMIX warning, as it starts from neutral atoms. Every run is a single point at a structure that r²SCAN relaxed in our DFT code, in a cell that a learned potential had quenched. A defect's structure is a minimum from a search about one site. It needn't be the lowest there, nor its charge the stable one. The cell has one defect for about 100 O, and a uniform background cancels any charge. Its O are matched to the perfect film's by the least movement, which also names any vacant site, and a distance from the defect is from the nearest of that site and its H. r²SCAN and LAK are meta-GGAs, and HSE06 is a screened hybrid. A quadrupole coupling, as NMR sees it, is C_Q = eQV_zz/h, where V_zz is the largest principal value in size of the electric field gradient at the nucleus, with the atoms at rest and no spin. η is that tensor's asymmetry, from 0 to 1, and near 1 the sign of C_Q means little. Q is 2.85783 for ²H, −25.58 for ¹⁷O, 772 for ¹¹⁵In, 107 for ⁷¹Ga and 122 for ⁶⁷Zn, in mb (Pyykkö, Mol. Phys. 116, 1328, 2018), the last good to 8%. The cores are frozen, so their polarisation is left out. The atoms described are any H, any hydroxyl's O, the nearest metal to any H on metal and, where electrons are trapped, the nearby metal or pair of metals whose spheres gain most s electrons in r²SCAN. Beside an H, those must also match the metals that hold the electrons in our DFT code. If that leaves no O or no metal, the most changed one is added, which is that within 4 Å whose 1s level the defect moves most, up or down. In, Ga and Zn count as bonded to O within 2.65, 2.35 and 2.5 Å, and to H within 2.45, 2.2 and 2.25, and H to O within 1.3.", "film's_making": "The film is modelled by 7 cubic, periodic and stoichiometric cells of 180 atoms, with no surface and no hydrogen of their own. A learned potential cooled each from a melt, at 30 K/ps from 1,900 to 700 K, at no pressure. Most compositions were cooled more slowly, but those like this one then tend to crystallise. 5 more of this film's cells were dropped for beginning to crystallise. r²SCAN relaxed the cells to zero pressure, though a cube keeps a shear stress of about 1 GPa, and aged them: it put a vacancy (neutral, and +2) or a proton at each O, or a hydride beside each metal atom, relaxed, undid that and relaxed again, and kept any form that was over 0.04 eV lower with no O–O or metal–metal bond. A wider search can still find lower ones. A sputtered or ALD film isn't made so, and its structure may differ.", "known_errors": "Against PySCF's r²SCAN with all electrons in 11 small molecules, the gradients at In, Ga and Zn were on average 10 to 12% too small with the usual potentials, and 2 to 4% with semicore ones, which free the next s and p shells. With either they were about 4% too small at O, and 3% too large at H. In four cells of amorphous InGaZnO₄, semicore potentials raised In's by 10%, Ga's by 9% and Zn's by 4%. No value here is corrected for that. In five defects' cells with the usual potentials, a cutoff of 600 eV or four k-points moved an element's in r²SCAN by under 1% on average. No larger cell was tried, and no second code has repeated a film.", "lab_check": "Against seven measured couplings of Zn, Ga and O in crystalline oxides and hydroxides, r²SCAN's median miss was 20%, which misses our bar of 15%, LAK's 20% and HSE06's 18%. r²SCAN's were 20 to 26% too small at three Ga, 43% at the one Zn, and up to 17% too large at three O. With semicore potentials, which we tried afterwards, its median miss was 18%. We found none at In or H, or in a film.", "series": "Quadrupole couplings: oxygen vacancies in amorphous In₂O₃", "cell": {"name": "cell 4, site 148", "atoms_with_no_defect": "In72 O108", "side_Å": 13.44, "film's_density_g/cm³": 6.77}, "charge": "+2", "metals_about_the_vacant_site_in_the_perfect_film": "In4", "atoms_within_4_Å_of_the_defect_or_described_below,_by_their_numbers_in_this_cell,_xyz_in_Å": "the vacant site: 0.00 0.00 0.00; O 141: -1.03 -1.05 -0.74; In 40: 1.07 -1.13 -1.13; O 146: 1.07 1.52 0.53; In 5: -0.84 1.77 1.22; O 96: -0.75 -0.06 2.47; In 55: -2.11 0.60 -1.38; O 95: 1.33 -2.18 0.65; O 124: 1.17 0.56 -2.38; In 50: -2.20 -1.18 1.28; O 94: -1.17 2.52 -0.82; O 164: -2.70 0.80 0.72; In 36: 0.89 -1.24 2.62; In 68: 1.07 2.65 -1.30; O 169: 3.23 -0.70 -0.77; In 2: 3.14 1.19 0.88; O 87: 2.72 -0.41 2.20; O 79: -1.22 -3.16 1.14; O 105: -1.67 1.25 -3.37", "about_this_form": ["A wider search in r²SCAN has since found a lower form at this site and charge."], "nuclei": [{"nucleus": "¹⁷O of atom 96", "is": "the most changed O within 4 Å", "neighbours_(and_how_many_O_each_metal_has)": "In at 2.03 Å (5 O), In at 2.19 Å (6 O), In at 2.21 Å (6 O), In at 2.22 Å (5 O)", "from_the_defect_Å": 2.58, "in_the_perfect_film": "In at 2.05 Å (6 O), In at 2.11 Å (6 O), In at 2.20 Å (6 O), In at 2.23 Å (6 O)", "moved_from_there_Å": 0.25, "in_the_perfect_film_in_r²SCAN": {"C_Q_MHz": 1.89, "η": 0.94}, "C_Q_MHz": {"r²SCAN": 2.17, "LAK": 1.99, "HSE06": 2.33}, "η": {"r²SCAN": 0.5, "LAK": 0.44, "HSE06": 0.53}}, {"nucleus": "¹¹⁵In of atom 5", "is": "the most changed metal within 4 Å", "neighbours": "O at 2.03, 2.05, 2.15, 2.20 and 2.22 Å; nearest metal In at 3.12 Å", "from_the_defect_Å": 2.31, "in_the_perfect_film": "O at 2.10, 2.11, 2.18, 2.18, 2.20 and 2.25 Å; nearest metal In at 3.13 Å", "moved_from_there_Å": 0.22, "in_the_perfect_film_in_r²SCAN": {"C_Q_MHz": 120, "η": 0.41}, "C_Q_MHz": {"r²SCAN": 234, "LAK": 231, "HSE06": 247}, "η": {"r²SCAN": 0.86, "LAK": 0.87, "HSE06": 0.86}}], "other_atoms_within_4_Å": {"columns": "the atom (and its neighbours), its distance from the defect in Å, C_Q in MHz in the perfect film in r²SCAN, the same here in r²SCAN, LAK and HSE06, and η here in r²SCAN", "rows": ["O 141 (In3, was In4) 1.65 2.20 3.35 3.04 3.62 0.62", "In 40 (5 O, was 6 O) 1.93 118 302 298 316 0.50", "O 146 (In3) 1.93 4.82 3.67 3.25 3.99 0.95", "In 55 (5 O, was 6 O) 2.59 -185 -159 -156 -169 0.72", "O 95 (In4) 2.63 1.57 1.69 1.63 1.73 0.70", "O 124 (In4) 2.71 3.49 3.24 3.00 3.44 0.52", "In 50 (6 O) 2.81 -296 -195 -192 -204 0.69", "O 94 (In4) 2.90 -3.59 -1.06 -0.97 -1.14 0.86", "O 164 (In4) 2.91 3.41 1.30 1.17 1.40 0.84", "In 36 (5 O, was 6 O) 3.03 -173 190 189 199 0.63", "In 68 (6 O, was 5 O) 3.14 114 -211 -209 -223 0.79", "O 169 (In5, was In4) 3.39 -1.72 -1.62 -1.48 -1.76 0.65", "In 2 (6 O, was 5 O) 3.47 279 319 317 334 0.37", "O 87 (In4) 3.53 -2.87 -2.03 -1.88 -2.12 0.30", "O 79 (In4) 3.57 2.32 2.45 2.26 2.63 0.32", "O 105 (In4) 3.96 -1.71 1.19 1.09 1.27 0.20"]}, "run_times": ["r²SCAN ground state, with core levels and field gradients, in VASP, 2 runs (179 to 180 atoms): 369 to 721 s each on 16 vCPUs (AMD EPYC, Intel Xeon).", "LAK ground state, with core levels and field gradients, in VASP (179 atoms): 855 s on 16 vCPUs (AMD EPYC).", "HSE06 ground state, with core levels and field gradients, in VASP (179 atoms): 3,658 s on 16 vCPUs (AMD EPYC)."]}